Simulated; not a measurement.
{"formula": "MgNi3C", "space_group": "Pm-3m", "property": "cell", "units": {"volume": "Å³ per atom", "a": "Å"}, "notes": ["A calculated cell leaves out zero-point and thermal expansion, unless its method names them.", "The starting structure is a calculated one from the Materials Project, with 5 atoms in the primitive cell.", "Each ground state has the lowest of a few collinear magnetic orders, which needn't be the real crystal's.", "A method without structure_from relaxed the crystal itself. Its time sums all of its runs on this crystal, with any search of magnetic orders. A method with structure_from starts from that ground state, whose runs its time leaves out, and so does one with relaxed_again_from, which then relaxes the crystal by its own method. Runs on elements and free atoms, which many crystals share, are mostly left out too. Machines differ, so like runs' times can differ severalfold. K-points are counted before symmetry."], "calculated": {"the local density approximation": [{"method": "LDA", "program": "our DFT code", "values": {"volume": 10.4, "a": 3.732}, "magnetic_order": "none", "vCPU_hours": 0.1, "longest_run": "Our DFT code, LDA single point (10 atoms, 432 k-points, spin-polarised, light settings): 14 s on 4 vCPUs (AMD EPYC)"}], "GGAs": [{"method": "AM05", "program": "VASP 6.6.1", "values": {"volume": 10.72, "a": 3.77}, "magnetic_order": "none"}, {"method": "BLYP", "program": "our DFT code", "values": {"volume": 11.57, "a": 3.867}, "magnetic_order": "none", "vCPU_hours": 0.097, "longest_run": "Our DFT code, BLYP single point (10 atoms, 432 k-points, spin-polarised, light settings): 12 s on 4 vCPUs (AMD EPYC)"}, {"method": "PBE", "program": "our DFT code", "values": {"volume": 11.14, "a": 3.819}, "magnetic_order": "none", "vCPU_hours": 0.11, "longest_run": "Our DFT code, PBE single point (10 atoms, 7×7×7 k-mesh, spin-polarised, light settings): 15 s on 4 vCPUs (Intel Xeon)"}, {"method": "PBEsol", "program": "our DFT code", "values": {"volume": 10.73, "a": 3.772}, "magnetic_order": "none", "vCPU_hours": 0.11, "longest_run": "Our DFT code, PBEsol single point (10 atoms, 7×7×7 k-mesh, spin-polarised, light settings): 15 s on 4 vCPUs (Intel Xeon)"}, {"method": "revPBE", "program": "our DFT code", "values": {"volume": 11.35, "a": 3.843}, "magnetic_order": "none", "vCPU_hours": 0.11, "longest_run": "Our DFT code, revPBE single point (10 atoms, 432 k-points, spin-polarised, light settings): 23 s on 4 vCPUs (Intel Xeon)"}, {"method": "RPBE", "program": "our DFT code", "values": {"volume": 11.43, "a": 3.851}, "magnetic_order": "none", "vCPU_hours": 0.089, "longest_run": "Our DFT code, RPBE single point (10 atoms, 432 k-points, spin-polarised, light settings): 12 s on 4 vCPUs (AMD EPYC)"}], "GGAs with dispersion forces": [{"method": "BEEF-vdW", "program": "VASP 6.6.1", "values": {"volume": 11.33, "a": 3.84}, "magnetic_order": "none"}, {"method": "optB86b-vdW", "program": "VASP 6.6.1", "values": {"volume": 10.96, "a": 3.798}, "magnetic_order": "none"}, {"method": "optB88-vdW", "program": "VASP 6.6.1", "values": {"volume": 11.11, "a": 3.816}, "magnetic_order": "none"}, {"method": "PBE+D3", "program": "our DFT code", "values": {"volume": 10.78, "a": 3.778}, "magnetic_order": "none", "vCPU_hours": 0.1, "longest_run": "Our DFT code, PBE+D3 single point (10 atoms, 7×7×7 k-mesh, spin-polarised, light settings): 13 s on 4 vCPUs (Intel Xeon)"}, {"method": "rev-vdW-DF2", "program": "VASP 6.6.1", "values": {"volume": 10.99, "a": 3.802}, "magnetic_order": "none"}, {"method": "revPBE+D3", "program": "our DFT code", "values": {"volume": 10.65, "a": 3.762}, "magnetic_order": "none", "vCPU_hours": 0.1, "longest_run": "Our DFT code, revPBE+D3 single point (10 atoms, 432 k-points, spin-polarised, light settings): 14 s on 4 vCPUs (AMD EPYC)"}, {"method": "rVV10", "program": "VASP 6.6.1", "values": {"volume": 11.32, "a": 3.839}, "magnetic_order": "none"}, {"method": "vdW-DF-cx", "program": "VASP 6.6.1", "values": {"volume": 10.85, "a": 3.786}, "magnetic_order": "none"}, {"method": "vdW-DF2", "program": "VASP 6.6.1", "values": {"volume": 11.89, "a": 3.902}, "magnetic_order": "none"}, {"method": "vdW-DF3-opt2", "program": "VASP 6.6.1", "values": {"volume": 10.95, "a": 3.797}, "magnetic_order": "none"}], "meta-GGAs": [{"method": "LAK", "program": "VASP 6.6.1", "values": {"volume": 11.23, "a": 3.83}, "magnetic_order": "ferrimagnetic", "notes_on_the_results": {"notes": ["Its ground state is ferrimagnetic by opposed spins, unequal in size or number, on sites that are all alike in the starting structure."]}}, {"method": "MS2", "program": "VASP 6.6.1", "notes": ["In our tests on magnetic metals, MS2's runs in VASP on one structure settled in states up to 0.17 eV per atom apart."], "values": {"volume": 10.81, "a": 3.781}, "magnetic_order": "ferrimagnetic, undecided"}, {"method": "revTPSS", "program": "VASP 6.6.1", "values": {"volume": 10.77, "a": 3.776}, "magnetic_order": "none"}, {"method": "r²SCAN", "program": "our DFT code", "values": {"volume": 10.83, "a": 3.784}, "magnetic_order": "ferromagnetic, undecided", "vCPU_hours": 0.2, "longest_run": "Our DFT code, r²SCAN single point (10 atoms, 432 k-points, spin-polarised, light settings): 38 s on 4 vCPUs (Intel Xeon)"}, {"method": "r²SCAN", "program": "VASP 6.6.1", "values": {"volume": 10.82, "a": 3.782}, "magnetic_order": "ferromagnetic, undecided"}, {"method": "r²SCAN+D3", "program": "our DFT code", "values": {"volume": 10.68, "a": 3.765}, "magnetic_order": "ferromagnetic, undecided", "vCPU_hours": 0.14, "longest_run": "Our DFT code, r²SCAN+D3 single point (10 atoms, 432 k-points, spin-polarised, light settings): 21 s on 4 vCPUs (AMD EPYC)"}, {"method": "r²SCAN+D4", "program": "our DFT code", "values": {"volume": 10.75, "a": 3.774}, "magnetic_order": "ferromagnetic, undecided", "vCPU_hours": 0.19, "longest_run": "Our DFT code, r²SCAN+D4 single point (10 atoms, 432 k-points, spin-polarised, light settings): 47 s on 4 vCPUs (Intel Xeon)"}, {"method": "r²SCAN+rVV10", "program": "our DFT code", "values": {"volume": 10.75, "a": 3.774}, "magnetic_order": "ferromagnetic, undecided", "vCPU_hours": 0.14, "longest_run": "Our DFT code, r²SCAN+rVV10 single point (10 atoms, 432 k-points, spin-polarised, light settings): 15 s on 4 vCPUs (AMD EPYC)"}], "hybrid functionals": [{"method": "B3LYP", "program": "our DFT code", "values": {"volume": 11.14, "a": 3.819}, "magnetic_order": "ferromagnetic, too faint to trust", "vCPU_hours": 2.7, "longest_run": "Our DFT code, B3LYP relaxation (5 atoms, 256 k-points, spin-polarised, 5 steps): 7.3 min on 16 vCPUs (Intel Xeon)"}, {"method": "HSE06", "program": "our DFT code", "values": {"volume": 10.78, "a": 3.777}, "magnetic_order": "ferromagnetic", "vCPU_hours": 0.86, "longest_run": "Our DFT code, HSE06 relaxation (5 atoms, 256 k-points, spin-polarised, 4 steps): 1.9 min on 16 vCPUs (AMD EPYC)"}, {"method": "HSE06+D3", "program": "our DFT code", "values": {"volume": 10.38, "a": 3.73}, "magnetic_order": "ferromagnetic", "vCPU_hours": 1.0, "longest_run": "Our DFT code, HSE06+D3 relaxation (5 atoms, 256 k-points, spin-polarised, 5 steps): 99 s on 16 vCPUs (AMD EPYC)"}, {"method": "HSEsol", "program": "our DFT code", "values": {"volume": 10.51, "a": 3.745}, "magnetic_order": "ferromagnetic", "vCPU_hours": 1.1, "longest_run": "Our DFT code, HSEsol relaxation (5 atoms, 256 k-points, spin-polarised, 5 steps): 90 s on 16 vCPUs (AMD EPYC)"}, {"method": "PBE0", "program": "our DFT code", "values": {"volume": 10.75, "a": 3.774}, "magnetic_order": "ferromagnetic, too faint to trust", "vCPU_hours": 1.3, "longest_run": "Our DFT code, PBE0 relaxation (5 atoms, 256 k-points, spin-polarised, 4 steps): 2.0 min on 16 vCPUs (Intel Xeon)"}, {"method": "r²SCAN0", "program": "our DFT code", "values": {"volume": 10.57, "a": 3.753}, "magnetic_order": "ferromagnetic", "vCPU_hours": 0.87, "longest_run": "Our DFT code, r²SCAN0 relaxation (5 atoms, 256 k-points, spin-polarised, 4 steps): 88 s on 16 vCPUs (AMD EPYC)"}, {"method": "r²SCANh", "program": "our DFT code", "values": {"volume": 10.72, "a": 3.77}, "magnetic_order": "ferromagnetic", "vCPU_hours": 0.75, "longest_run": "Our DFT code, r²SCANh relaxation (5 atoms, 256 k-points, spin-polarised, 4 steps): 63 s on 16 vCPUs (AMD EPYC)"}]}, "without_a_value": [{"methods": ["PBE+U in our DFT code"], "why": "Our set-up doesn't run it: PBE+U's Hubbard U and elements' energies were fitted to oxides, and don't hold in an alloy."}, {"methods": ["SCAN in VASP"], "why": "Our set-up doesn't run it."}]}